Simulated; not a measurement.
{"formula": "CuS2F", "space_group": "C222_1", "property": "band gap", "method": {"name": "HSE06, without phonons or spin–orbit coupling", "program": "dft", "known_error": "In our tests HSE06 closed several narrow gaps, of up to 0.3 eV, and an optical one of 0.75 eV. A zero can also be false where the real crystal has a lower symmetry."}, "notes": ["The calculation keeps the crystal's symmetry, so it could miss a gap that needs orbitals or charges to order, or atoms to pair."], "caution": "The crystal's structure or ground state is in some doubt; see the notes after the results.", "structure": {"cell": {"a": 7.384, "b": 6.614, "c": 5.152}, "sites": [["Cu", "4a", 0.1818, 0, 0], ["S", "8c", 0.1278, 0.3584, 0.7884], ["F", "4b", 0, 0.0987, 0.25]], "relaxed_in": "r²SCAN+rVV10", "starting_structure": "a calculated one from the Alexandria database"}, "values": {"band_gap_eV": 0.0}, "ground_state": {"method": "r²SCAN+rVV10", "program": "dft", "energy_above_hull_meV_per_atom": 36, "band_gap_eV": 0.0, "magnetic_order": "none"}, "notes_on_the_results": {"notes": ["The remaining notes are on the crystal's structure and ground state.", "The crystal's strongest bonds, judged by their lengths, formed layers before its relaxation, and now form a three-dimensional network."]}, "run_times": {"this_property": ["HSE06 single point with band energies (8 atoms, 128 k-points, bands at 2 k-points): 56 s on 16 vCPUs (AMD EPYC).", "HSE06 single point (8 atoms, 128 k-points): 36 s on 16 vCPUs (AMD EPYC).", "Together these used 25 vCPU-minutes."]}}